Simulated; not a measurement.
{"formula": "Y2CoMnO6", "space_group": "P2_1/c", "property": "electric field gradients and quadrupole couplings", "method": {"name": "r²SCAN+U (U = 2.3 eV on Co and 1.7 eV on Mn)", "program": "dft", "known_error": "In our tests on 74 crystals, none a known magnet or with a U, 83 quadrupole couplings lay typically 10% from the measured ones, but small ones can be far off, and in four salts with nearly degenerate d orbitals Fe's Mössbauer splittings were mostly 1.6 to 3 times too large."}, "notes": ["The gradients are for atoms at rest. Vzz is the tensor's principal value of largest size. A coupling is the size of eQVzz/h, for the isotope's tabulated quadrupole moment Q (Stone, IAEA, INDC(NDS)-0833, 2021). A site's number counts its element's sites in the structure's order.", "The gradients are those of the magnetic state, whose order, uneven filling of the orbitals or slight distortion can give a site a gradient or an asymmetry that the structure's symmetry forbids. Where it makes a site's atoms differ, the largest is given. An NQR line leaves out the hyperfine field of that order, which would split it.", "The remaining notes are on the crystal's structure and ground state.", "In our tests on oxides, the gap in r²SCAN with a U missed measured ones by 0.5 eV on average, and was about as often too wide as too narrow.", "r²SCAN+U can choose the wrong magnetic order, or give one to a crystal that really has none."], "caution": "The crystal's structure or ground state is in some doubt; see the notes after the results.", "values": {"sites": {"Y": {"Vzz_1e21_V_per_m2": -7.26, "asymmetry": 0.39}, "Co": {"Vzz_1e21_V_per_m2": 10.8, "asymmetry": 0.3, "Vzz_axis": "at 60° to its shortest bond (to O)", "isotope": "59Co", "quadrupole_coupling_size_MHz": 110, "highest_NQR_line_MHz": 23.3}, "Mn": {"Vzz_1e21_V_per_m2": 1.22, "asymmetry": 0.44, "isotope": "55Mn", "quadrupole_coupling_size_MHz": 9.74, "highest_NQR_line_MHz": 2.82}, "O1": {"Vzz_1e21_V_per_m2": 7.0, "asymmetry": 0.21, "isotope": "17O", "quadrupole_coupling_size_MHz": 4.33, "highest_NQR_line_MHz": 1.29}, "O2": {"Vzz_1e21_V_per_m2": 7.55, "asymmetry": 0.26, "isotope": "17O", "quadrupole_coupling_size_MHz": 4.67, "highest_NQR_line_MHz": 1.38}, "O3": {"Vzz_1e21_V_per_m2": 7.1, "asymmetry": 0.16, "isotope": "17O", "quadrupole_coupling_size_MHz": 4.39, "highest_NQR_line_MHz": 1.31}}}, "structure": {"cell": {"a": 5.243, "b": 5.577, "c": 9.138, "beta": 124.7}, "sites": [["Y", "4e", 0.2293, 0.0717, 0.749], ["Co", "2a", 0, 0, 0], ["Mn", "2d", 0.5, 0, 0.5], ["O", "4e", 0.1517, 0.1861, 0.4482], ["O", "4e", 0.2614, 0.7096, 0.4416], ["O", "4e", 0.368, 0.0378, 0.2592]], "relaxed_in": "r²SCAN+U (U = 2.3 eV on Co and 1.7 eV on Mn)", "starting_structure": "a calculated one from the Materials Project"}, "ground_state": {"method": "r²SCAN+U", "program": "dft", "energy_above_hull_meV_per_atom": 0, "magnetic_order": "ferromagnetic"}, "notes_on_the_results": {"notes": ["By Löwdin's projections, Co's d orbitals hold 7.22 electrons, and dxy + dx²−y² − (dxz + dyz)/2 − dz² is +0.40, with z along the axis of Vzz. These counts move charge from anions to cations, so they compare only between sites with like neighbours, and to about 0.03 electron. A positive imbalance makes Vzz more positive, but uneven p orbitals, which aren't counted, often outweigh it.", "The remaining notes are on the crystal's structure and ground state.", "The electrons with a U may settle in several states, and this is the lowest that a search found in this cell."]}, "run_times": {"this_property": ["r²SCAN+U single point with electric field gradients (20 atoms, 200 k-points, spin-polarised): 54 s on 16 vCPUs (AMD EPYC).", "r²SCAN+U single point (20 atoms, 200 k-points, spin-polarised): 41 s on 16 vCPUs (AMD EPYC).", "Together these used 25 vCPU-minutes."]}}